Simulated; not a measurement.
{"formula": "Cs2LaNpS4", "space_group": "P-3m1", "property": "magnetic ordering temperature, exchange couplings and magnons", "method": {"name": "r²SCAN+rVV10 fit to collinear orders' energies, with a classical Monte Carlo", "program": "The DFT code and UppASD 6.0.2", "known_error": "Our tests had too few crystals with such spins to give its error."}, "notes": ["These values belong to the calculated collinear order, which may well not be the real one, and another order would have others.", "The couplings are from the energies of collinear orders, with the relaxed crystal held. 14 runs were made, in cells of up to 32 atoms. The k-meshes have 24 to 49 points.", "The Curie–Weiss temperature is much rougher than an ordering temperature, and can have the wrong sign where couplings compete.", "With the same couplings, quantum spins S would have mean-field and Curie–Weiss temperatures (S + 1)/S times as large as these classical ones.", "The remaining notes are on the crystal's structure and ground state.", "A partly filled 5f shell has several states in r²SCAN, and a calculation can end in one that is up to 0.1 eV per atom above the lowest, with another gap and another ranking of the magnetic orders.", "The ground state's moments on neptunium are the spins alone, without the orbital moments that spin–orbit coupling brings. The real moments on neptunium, and their order, may be quite different, or they may vanish.", "r²SCAN puts the filled 5f levels of neptunium too high and the empty ones too low, so the real gap may be much wider than r²SCAN's.", "The ground state's two gaps alone don't show whether spin–orbit coupling has inverted the bands.", "With spin–orbit coupling a gap in r²SCAN+rVV10 is usually too narrow, unless the bands are inverted, so it needn't be nearer the real one than the gap without.", "r²SCAN+rVV10 can choose the wrong magnetic order, or give one to a crystal that really has none."], "caution": "Some of these results are doubtful; see the notes after them.", "structure": {"cell": {"a": 4.246, "c": 16.052}, "sites": [["Cs", "2d", "1/3", "2/3", 0.2523], ["La", "1a", 0, 0, 0], ["Np", "1b", 0, 0, 0.5], ["S", "2d", "1/3", "2/3", 0.5918], ["S", "2d", "1/3", "2/3", 0.9034]], "relaxed_in": "r²SCAN+rVV10", "starting_structure": "a calculated one from the Open Quantum Materials Database"}, "values": {"curie_temperature_K": null}, "ground_state": {"method": "r²SCAN+rVV10", "program": "dft", "energy_above_hull_meV_per_atom": 2, "magnetic_order": "ferromagnetic", "kind_of_order_is_decided_in_this_method": false}, "notes_on_the_results": {"notes": ["The fit is too poor for any of the figures below to be given as a value. Such a misfit comes from couplings of more than two spins, from orbitals that are filled differently in different orders, or from longer couplings than could be fitted.", "They are fitted to E = −Σ J e·e over pairs of unit vectors, so a positive J favours parallel spins. There are 4 couplings, out to 16.1 Å, which take in those of longer bonds. Of the couplings, 3 are too small to tell from none, and taken as none. The fit misses the energies by 69 meV per spin, where those energies span 220 meV per spin. The spins are Np 4.0 μB, by the orders' net moments. Spin–orbit coupling is left out, and the functional describes the f moments of Np badly, so what follows may be far from the truth.", "The chief couplings in meV, each with the first atom's number of such neighbours: Np–Np −27.5 (6 at 7.35 Å).", "All of one atom's couplings add up to: Np −165 meV.", "Cooled in UppASD, the model ends in a spiral or canted state, 120 meV per spin below this order. In that state the Np–Np pairs at 7.35 Å that are parallel in this order have a mean cosine of −0.50. The gain is under twice what the fit misses its own energies by, so it doesn't show which state is really lower.", "In a classical Monte Carlo (UppASD) the cooled state orders at 105 K, against 320 K in mean field. That state isn't the collinear order that was calculated. In one direction its order has next to no stiffness, since its layers or chains are hardly coupled or since couplings cancel, and a lone layer or chain of such spins never quite orders. So the Monte Carlo's figure is only an estimate: the temperature at which the order spreads across the finite sample that was simulated, or across one of its layers. Whether and where the real crystal orders would depend on its anisotropy and on quantum fluctuations, which are left out. The Curie–Weiss temperature is −639 K for these classical spins.", "The remaining notes are on the crystal's structure and ground state.", "The magnetic order is undecided, since the lowest states are too close to rank with confidence."]}, "run_times": {"this_property": ["r²SCAN+rVV10 single point, 14 runs (spin-polarised): from 26 s (16 atoms, 49 k-points) to 29 min (32 atoms, 24 k-points) on 16 vCPUs, summing to 77 min.", "UppASD, classical Heisenberg Monte Carlo temperature scan with the model's ground state (1 spin and 3 couplings per cell, supercells of some thousands of spins): 58 s on 16 vCPUs (AMD EPYC).", "Together these used 21 vCPU-hours."]}}